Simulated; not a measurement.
{"formula": "La2YScSe6", "space_group": "P2_1/c", "property": "large polarons", "method": {"name": "r²SCAN+rVV10, by Fröhlich's model and Feynman's solution of it, from the band masses, the Born charges and the vibrations at Γ, with the response to a field in r²SCAN", "program": "dft", "known_error": "In our tests on six simple semiconductors and halides, the electrons' coupling lay within 20% of the value that follows from measurements in five (listed by Devreese, arXiv:cond-mat/0004497) and was half of it in CuCl (whose measured phonon we took from memory), and holes, edges of d or f bands and compounds of Pb, Bi or Po weren't tested."}, "notes": ["Spin–orbit coupling is left out. Where an edge is made of the levels of Se, other than s levels, it can change that carrier's mass severalfold, and the other values change with the mass.", "Masses are in electron masses, at the polar phonons' energy from each band edge, and α is the Fröhlich coupling. The model leaves out short-range forces, which can trap a carrier whatever its α.", "Here k is in the reciprocal vectors of the cell that is given.", "The remaining notes are on the crystal's structure and ground state.", "The gap in r²SCAN+rVV10 is typically 20 to 30% too narrow, by our tests."], "values": {"electron_frohlich_coupling": 2.01, "electron_polaron_binding_meV": 55, "electron_polaron_mass_m_e": 1.6, "hole_frohlich_coupling": 1.32, "hole_polaron_binding_meV": 36, "hole_polaron_mass_m_e": 0.58, "mean_longitudinal_polar_phonon_meV": 27}, "structure": {"cell": {"a": 6.877, "b": 7.649, "c": 12.235, "beta": 123.53}, "sites": [["La", "4e", 0.2924, 0.1023, 0.752], ["Y", "2a", 0, 0, 0], ["Sc", "2d", 0.5, 0, 0.5], ["Se", "4e", 0.1214, 0.041, 0.2575], ["Se", "4e", 0.2432, 0.6792, 0.0643], ["Se", "4e", 0.3993, 0.1901, 0.0654]], "relaxed_in": "r²SCAN+rVV10", "starting_structure": "a calculated one from the Alexandria database"}, "ground_state": {"method": "r²SCAN+rVV10", "program": "dft", "energy_above_hull_meV_per_atom": 15, "magnetic_order": "none"}, "notes_on_the_results": {"notes": ["ε∞ is 7.71 and ε₀ is 20.2, and 1/ε∞ − 1/ε₀, as a mean over directions, is 0.0803. The longitudinal polar modes that screen most lie between 15 and 34 meV.", "Electrons, at Γ: the conductivity mass is 1.0, and α uses ⟨√m⟩² = 1.2. Summed over the polar modes, α is 2.01, and with a mean phonon of 27 meV the length √(ħ/2mω) is 11.0 Å. The polaron is bound by 55.1 meV, and its mass is 1.6. With the band's anisotropy, the coupling is taken to add to the polaron's mass as α = 2.30 would in a round band. By direction and band, the masses run from about 0.55 to 2.7 or more, so one mass stands for them only roughly. Another valley at the zone-boundary point k = (0.5, 0.5, −0.5), 0.10 eV further from the gap, is left out.", "Holes, at Γ: the conductivity mass is 0.42, and α uses ⟨√m⟩² = 0.52. Summed over the polar modes, α is 1.32, and with a mean phonon of 27 meV the length √(ħ/2mω) is 16.5 Å. The polaron is bound by 36.2 meV, and its mass is 0.58. With the band's anisotropy, the coupling is taken to add to the polaron's mass as α = 1.68 would in a round band. By direction and band, the masses run from about 0.19 to 1.0 or more, so one mass stands for them only roughly."]}, "run_times": {"this_property": ["r²SCAN+rVV10 finite-difference Γ-point phonons with their ground state (20 atoms, 36 k-points): 10 min on 16 vCPUs (Intel Xeon).", "r²SCAN DFPT permittivity and Born charges with their ground state (20 atoms, 36 k-points, further k-points of its own for the field's response): 2.9 min on 16 vCPUs (Intel Xeon).", "r²SCAN+rVV10 single point with band energies, 4 runs (20 atoms, 24 k-points): from 9 s (bands at 5 k-points) to 48 s (bands at 105 k-points) on 16 vCPUs (Intel Xeon), summing to 79 s.", "Together these used 3.9 vCPU-hours."]}}